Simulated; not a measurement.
{"formula": "Li2FeO3", "space_group": "C2/m", "property": "magnetic ordering temperature, exchange couplings and magnons", "method": {"name": "r²SCAN linear response, with a classical Monte Carlo", "program": "The DFT code and UppASD 6.0.2"}, "notes": ["The spins are turned slightly, with all the electrons free to relax, and the energy is mapped on E = −Σ J e·e over pairs of unit vectors, so a positive J favours parallel spins.", "The magnons are from linear spin-wave theory without anisotropy.", "The response leaves out the U with which the crystal was relaxed.", "The Curie–Weiss temperature is much rougher than an ordering temperature, and can have the wrong sign where couplings compete.", "A coupling's neighbours are the number of such pairs that an atom of its first site has, on average.", "With the same couplings, quantum spins S would have mean-field and Curie–Weiss temperatures (S + 1)/S times as large as these classical ones.", "The remaining notes are on the crystal's structure and ground state.", "In our tests on oxides, the gap in r²SCAN with a U missed measured ones by 0.5 eV on average, and was about as often too wide as too narrow.", "r²SCAN+U can choose the wrong magnetic order, or give one to a crystal that really has none."], "caution": "Some of these results are doubtful; see the notes after them.", "values": {"neel_temperature_K": 184, "mean_field_temperature_K": 375, "curie_weiss_temperature_K": -407, "model_keeps_the_order": true, "magnon_bandwidth_meV": 51, "fastest_magnon_speed_km_per_s": 18, "slowest_magnon_speed_km_per_s": 5.7, "mean_spins_with_what_they_induce_μB": {"Fe": 3.83}, "chief_couplings": [{"pair": "Fe–Fe", "distance_Å": 2.86, "neighbours": 1, "spins": "opposed", "J_meV": -38.0}, {"pair": "Fe–Fe", "distance_Å": 2.92, "neighbours": 2, "spins": "opposed", "J_meV": -28.2}, {"pair": "Fe–Fe", "distance_Å": 4.92, "neighbours": 4, "spins": "parallel", "J_meV": -0.4}, {"pair": "Fe–Fe", "distance_Å": 5.17, "neighbours": 2, "spins": "opposed", "J_meV": -0.8}, {"pair": "Fe–Fe", "distance_Å": 5.2, "neighbours": 2, "spins": "parallel", "J_meV": -1.1}, {"pair": "Fe–Fe", "distance_Å": 5.51, "neighbours": 1, "spins": "opposed", "J_meV": -3.4}]}, "structure": {"cell": {"a": 5.202, "b": 8.362, "c": 5.172, "beta": 113.7}, "sites": [["Li", "2a", 0, 0, 0], ["Li", "2d", 0, 0.5, 0.5], ["Li", "4g", 0, 0.3351, 0], ["Fe", "4h", 0, 0.1708, 0.5], ["O", "4i", 0.2091, 0, 0.7317], ["O", "8j", 0.239, 0.3207, 0.7277]], "relaxed_in": "r²SCAN+U (U = 2.5 eV on Fe)", "starting_structure": "a calculated one from the Materials Project"}, "ground_state": {"method": "r²SCAN+U", "program": "dft", "energy_above_hull_meV_per_atom": 1, "magnetic_order": "antiferromagnetic"}, "notes_on_the_results": {"notes": ["In this calculation it is an insulator.", "All of one atom's couplings add up to: Fe +96.9 meV. In such a sum each counts as positive where it favours this order. The model fades them out between 7 and 14 Å, and each sum is of the faded ones, though the chief couplings are given whole. In the model, parallel spins lie 101 meV per spin above this order, with the structure held.", "In the model this order is stable against every small turn, so no spiral, canting or other order lies lower.", "In one direction its order has next to no stiffness, since its layers or chains are hardly coupled or since couplings cancel, and a lone layer or chain of such spins never quite orders. So the Monte Carlo's figure is only an estimate: the temperature at which the order spreads across the finite sample that was simulated, or across one of its layers. Whether and where the real crystal orders would depend on its anisotropy and on quantum fluctuations, which are left out.", "The response is on a k-mesh of 108 points, with a smearing of 0.05 eV.", "For Cr, Mn, Fe and Ni, r²SCAN's couplings are usually too strong (judging by Alaei et al., arXiv:2504.15764). Classical spins order too low, which partly hides that in the temperature."]}, "run_times": {"this_property": ["r²SCAN single point (24 atoms, 75 k-points, spin-polarised, light settings): 13 s on 16 vCPUs (Intel Xeon).", "r²SCAN single point with exchange couplings (24 atoms, 108 k-points, spin-polarised): 4.4 min on 16 vCPUs (Intel Xeon).", "UppASD, classical Heisenberg Monte Carlo temperature scan with the model's ground state and spin waves (4 spins and 436 couplings per cell, supercells of some thousands of spins): 3.4 min on 2 vCPUs (AMD EPYC).", "Together these used 81 vCPU-minutes."]}}